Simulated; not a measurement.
{"formula": "Sr2Sn3", "space_group": "Immm", "property": "plasma frequency and Fermi velocity", "method": {"name": "r²SCAN", "program": "The DFT code and BoltzTraP2 26.3.1", "known_error": "In our tests on 28 metals, its plasma frequencies missed the measured ones by 13% in the median and were mostly too high, most of all in the magnets Fe and FeSn, at 1.7 and 2.6 times the measured."}, "notes": ["BoltzTraP2 interpolated the bands from 537 irreducible k-points. The sums over the Fermi surface are at 300 K, without spin–orbit coupling. The plasma frequency is Drude's, unscreened. All electrons are taken to have one mean free path λ, which isn't calculated. Correlations that make electrons heavier are left out."], "structure": {"cell": {"a": 4.652, "b": 6.994, "c": 10.084}, "sites": [["Sr", "4i", 0, 0, 0.2825], ["Sn", "2b", 0, 0.5, 0.5], ["Sn", "4g", 0, 0.2888, 0]], "relaxed_in": "r²SCAN", "starting_structure": "a calculated one from the Alexandria database"}, "values": {"plasma_frequency_eV": 4.9, "rms_fermi_velocity_1e5_m_per_s": 8.18, "resistivity_times_mean_free_path_1e-16_ohm_m2": 17.8, "lowest_plasma_frequency_eV": 1.52, "highest_plasma_frequency_eV": 7.26, "resistivity_times_mean_free_path_along_best_axis_1e-16_ohm_m2": 8.91, "resistivity_times_mean_free_path_along_worst_axis_1e-16_ohm_m2": 128}, "ground_state": {"method": "r²SCAN", "program": "dft", "energy_above_hull_meV_per_atom": 81, "magnetic_order": "none"}, "notes_on_the_results": {"notes": ["The plasma frequency is 7.26 eV along b, 4.12 along a and 1.52 along c, with a root mean square of 4.90. On their own k-mesh, these sums have 0.45 states per eV and atom at the Fermi level.", "The resistivity times λ is 8.91 × 10⁻¹⁶ Ω m² along b, 20.6 along a and 128 along c, with a harmonic mean of 17.8.", "The remaining notes are on the crystal's structure and ground state.", "Another structure of this formula, one built by analogy in space group P4/mbm, lies 27 meV per atom below the crystal."]}, "run_times": {"this_property": ["r²SCAN single point with band energies (5 atoms, 288 k-points, bands at 98 k-points): 9 s on 4 vCPUs (AMD EPYC).", "r²SCAN single point with band energies, 4 runs (5 atoms, 288 k-points): from 7 s (bands at 244 k-points) to 23 s (bands at 320 k-points) on 16 vCPUs, summing to 48 s.", "BoltzTraP2, band interpolation and Boltzmann transport, 3 runs (5 atoms, 4 bands): from 10 s (98 irreducible k-points) to 12 s (244 irreducible k-points) on 4 vCPUs, summing to 33 s.", "Together these used 16 vCPU-minutes."]}}